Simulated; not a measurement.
{"material": "amorphous SiO₂/largely crystalline HfO₂ with an oxide layer of 75% Gd and 25% Th", "family": "dipole layers between amorphous silica and largely crystalline hafnia", "design": {"dopant": "Gd", "codopant": "Th", "share": 25}, "added_cations_1e14_per_cm2": {"Gd": 5.44, "Th": 1.81}, "method": "Learned potentials made this structure. NEP89 quenched the two films, and PET-MAD relaxed them, and then, with every mass set to 25 u, melted the middle of the stack at 5000 K, held it at 3200 K for 4.5 ps, cooled it to 1400 K in 9 ps and then to 100 K, and relaxed it. r²SCAN in VASP at 420 eV (PAW, Γ point, dipole correction) then relaxed it for up to 12 steps, towards 0.12 eV/Å. Atoms tagged 0 stayed where the potentials put them, and those tagged 2 moved as one body. A threshold shift is the vacuum step of a blank, which is the same stack with a layer of HfO₂, less this stack's. The learned potential is poor for open 4f shells, so it melted Y in place of Gd, and only the DFT relaxation tells the two apart. There Gd is trivalent, with its 4f electrons held in the core, so their levels are left out of the gap. Our DFT code has no PAW file of Eu, Gd or Yb with 4f in the core, so VASP calculated these cells. The undoped ones are our DFT code's.", "check_against_measurements": "This method missed its check: for six elements, differences between mean shifts were 0.32 V off, where 0.25 was allowed and predicting no change gives 0.44. That supports a large change's direction, and not its size. The other quantities are unchecked. Measured with Gd alone, in other stacks: about −0.35 V from a cap of unknown dose, though +0.11 V without the gate's silicon overlayer (Caraveo-Frescas et al., Applied Physics Letters, 2012). No measured shift was compared for Th.", "limits": "There is no silicon channel, gate metal or fixed charge, and the layer was put at the interface by hand. The potentials have no explicit long-range electrostatics. PET-MAD's energies favour large dipoles more than r²SCAN's do, so it probably exaggerates differences between layers. The slab's free faces can set its gap. The melt's height is fixed by an assumed volume for each oxide, which the added thickness mostly repeats.", "note": "This is one small glass. Its step scatters from glass to glass by 0.6 to 1.2 V, depending on the layer, so only the mean of many is a prediction. A state's shares are of its weight inside VASP's PAW spheres, and another division would give other shares.", "zero_of_the_shifts": "The blank only adds HfO₂ to HfO₂, which should shift nothing, yet its vacuum step lies 0.26 ± 0.05 V from that of the stack with no layer, for an unknown cause. So the zero of these shifts is unsure by about that much, and those from the blank were mostly more negative than the measured ones.", "threshold_shift_of_all_cells_V": {"mean": -0.355, "standard_error": 0.073, "cells": 128, "mean_from_the_stack_with_no_layer": -0.09}, "r2SCAN": {"vacuum_step_hafnia_less_silica_eV": -2.182, "slab_gap_eV": 3.716, "highest_filled_state_shares": {"Si": 0.0, "O": 0.96, "Hf": 0.01, "Gd": 0.03, "Th": 0.0}, "lowest_empty_state_shares": {"Si": 0.0, "O": 0.18, "Hf": 0.74, "Gd": 0.07, "Th": 0.0}, "threshold_shift_V": 0.655, "largest_force_left_eV_per_angstrom": 0.272, "dopants": {"Gd": {"effective_coordination_number": 4.76, "oxygen_bond_angstrom": 2.275, "share_of_its_oxygens_on_Si": 0.45, "share_of_its_oxygens_on_Hf": 0.76}, "Th": {"effective_coordination_number": 5.47, "oxygen_bond_angstrom": 2.326, "share_of_its_oxygens_on_Si": 0.75, "share_of_its_oxygens_on_Hf": 0.5}}, "Si_O_Si_bridges": 37, "oxygens_on_one_Si": 22, "O_O_bonds": 0}, "structure_from_the_learned_potentials": {"cell_angstrom": [10.5, 10.5, 30.0], "elements": "Si Si O O Si O Si O Si Si O O O O O O Si O O Si O O Si O O O O O Si O O O O Si O O Si Si O O Si O Si Si O O Si Si O O O O O O Si O O O O O O O Si O O Si O Si Si O O Si O O O Hf Hf O Hf Hf O Hf Hf O O O O O O Hf O O O O O O O O O Hf Hf O O O Hf Hf O O O Hf O O O O Hf O Hf O O Hf Hf O Hf Hf Hf Hf O O O O O Hf O Hf O O O O O Hf O O O Hf O O Gd Gd Gd O O O Gd O O O O Th O Gd Gd O O Th O", "tags": "101011110001111000100001101100000001100111100011101010011100011000010001112212221112122122111221222121121112122221211122121121211122221121211122111111111111111111111", "positions_angstrom": [[0.328, 6.18, 13.73], [3.743, 7.962, 6.462], [10.458, 10.432, 13.285], [6.683, 7.696, 8.357], [2.48, 3.881, 16.094], [1.333, 7.996, 9.663], [7.994, 1.576, 15.589], [2.727, 5.639, 9.523], [7.82, 4.75, 7.515], [2.595, 2.684, 7.791], [5.491, 1.182, 6.628], [2.177, 9.665, 14.442], [1.578, 7.222, 13.849], [6.499, 2.198, 15.317], [5.925, 9.808, 10.729], [7.615, 5.301, 9.033], [2.109, 6.927, 8.771], [10.08, 1.79, 8.628], [6.468, 6.708, 10.811], [6.416, 6.373, 9.241], [4.412, 10.348, 8.59], [3.906, 3.559, 8.111], [4.159, 0.345, 7.054], [8.809, 2.166, 14.316], [5.805, 10.224, 13.921], [9.396, 4.462, 7.352], [5.478, 2.857, 12.797], [3.967, 8.109, 13.023], [6.806, 7.455, 6.745], [1.114, 6.364, 7.639], [6.284, 1.548, 9.125], [2.072, 2.208, 9.228], [2.573, 7.153, 5.61], [4.028, 4.717, 9.232], [5.128, 5.672, 8.579], [0.238, 3.295, 10.803], [10.211, 7.936, 9.813], [6.64, 1.864, 7.559], [7.368, 5.939, 6.49], [2.955, 2.498, 12.736], [0.57, 10.001, 14.804], [10.238, 5.954, 15.265], [0.415, 9.946, 11.768], [9.496, 8.738, 6.817], [3.752, 9.564, 6.162], [1.523, 3.654, 7.118], [2.471, 8.493, 13.293], [0.595, 2.068, 9.863], [4.333, 4.024, 10.686], [0.493, 5.216, 5.422], [7.302, 8.197, 14.236], [6.892, 3.44, 7.282], [9.432, 6.714, 13.101], [9.544, 8.254, 8.378], [1.056, 6.641, 6.047], [9.816, 6.503, 10.296], [9.839, 9.107, 10.915], [0.643, 0.869, 11.015], [3.296, 7.754, 8.026], [2.926, 1.389, 6.901], [8.011, 1.134, 7.162], [1.772, 9.111, 11.966], [4.213, 2.747, 11.711], [10.473, 7.84, 5.865], [5.292, 7.533, 6.129], [9.605, 1.288, 7.134], [10.063, 10.273, 6.752], [5.276, 0.466, 9.855], [0.107, 3.94, 6.414], [7.954, 8.522, 6.275], [10.096, 2.412, 6.025], [6.723, 9.493, 15.049], [5.852, 2.257, 20.972], [5.514, 9.463, 20.915], [1.788, 4.028, 22.761], [8.508, 0.527, 24.143], [8.193, 6.429, 14.874], [4.507, 7.533, 22.568], [3.261, 0.53, 24.152], [5.922, 2.279, 23.042], [0.807, 4.833, 13.041], [9.97, 0.527, 20.282], [9.381, 3.813, 20.447], [9.759, 4.032, 22.557], [8.238, 5.18, 19.511], [9.758, 0.53, 22.561], [4.557, 2.283, 24.519], [2.974, 8.425, 17.115], [4.507, 0.533, 22.565], [0.675, 5.78, 23.043], [0.589, 5.518, 20.871], [5.937, 8.931, 16.319], [10.443, 3.717, 18.728], [9.756, 7.531, 22.558], [1.788, 7.531, 22.762], [3.465, 0.39, 18.814], [9.806, 2.282, 24.517], [7.366, 9.28, 24.566], [7.365, 5.775, 24.572], [4.537, 9.436, 17.592], [5.922, 9.28, 23.045], [5.581, 3.666, 18.421], [7.061, 5.574, 13.334], [2.115, 2.28, 24.578], [4.656, 7.334, 20.395], [6.742, 0.563, 20.178], [1.655, 6.116, 18.634], [2.116, 9.28, 24.577], [8.336, 9.847, 19.884], [3.26, 7.53, 24.154], [7.037, 0.529, 22.751], [4.507, 4.037, 22.567], [1.787, 0.53, 22.764], [0.349, 0.84, 18.578], [0.674, 2.279, 23.046], [0.774, 9.481, 20.914], [7.198, 3.564, 13.715], [4.223, 0.61, 16.426], [9.806, 9.276, 24.517], [8.511, 7.526, 24.144], [5.001, 4.029, 20.359], [7.364, 2.277, 24.566], [4.255, 2.052, 17.856], [1.022, 7.418, 20.111], [0.674, 9.279, 23.046], [0.26, 2.176, 17.154], [7.038, 4.03, 22.752], [10.19, 7.818, 18.77], [3.381, 2.912, 19.854], [5.93, 0.822, 18.456], [7.034, 7.527, 22.759], [3.26, 4.029, 24.153], [9.806, 5.777, 24.514], [8.51, 4.027, 24.142], [8.433, 2.026, 20.241], [3.527, 5.502, 20.19], [4.557, 5.78, 24.529], [2.91, 8.292, 20.131], [2.114, 5.78, 24.573], [1.88, 4.313, 19.526], [2.22, 3.231, 17.668], [5.925, 5.812, 20.938], [4.559, 9.282, 24.523], [5.92, 5.777, 23.05], [7.913, 6.54, 16.969], [0.474, 0.799, 15.725], [7.992, 7.477, 18.852], [8.398, 5.541, 11.431], [3.079, 10.431, 20.768], [0.511, 2.353, 20.944], [7.916, 10.467, 15.626], [10.42, 8.73, 15.503], [5.915, 8.41, 12.301], [8.69, 2.263, 16.939], [4.365, 1.378, 10.855], [2.533, 5.455, 16.043], [7.77, 4.511, 15.429], [0.307, 2.754, 12.989], [1.152, 3.225, 15.417], [4.466, 1.457, 14.428], [7.562, 4.291, 17.531], [8.628, 3.597, 12.344], [3.901, 3.109, 15.893], [1.244, 7.224, 16.646], [5.642, 7.906, 18.796]]}, "structure_after_r2SCAN": {"cell_angstrom": [10.5, 10.5, 30.0], "elements": "Si Si O O Si O Si O Si Si O O O O O O Si O O Si O O Si O O O O O Si O O O O Si O O Si Si O O Si O Si Si O O Si Si O O O O O O Si O O O O O O O Si O O Si O Si Si O O Si O O O Hf Hf O Hf Hf O Hf Hf O O O O O O Hf O O O O O O O O O Hf Hf O O O Hf Hf O O O Hf O O O O Hf O Hf O O Hf Hf O Hf Hf Hf Hf O O O O O Hf O Hf O O O O O Hf O O O Hf O O Gd Gd Gd O O O Gd O O O O Th O Gd Gd O O Th O", "tags": "101011110001111000100001101100000001100111100011101010011100011000010001112212221112122122111221222121121112122221211122121121211122221121211122111111111111111111111", "positions_angstrom": [[0.261, 6.266, 13.68], [3.743, 7.962, 6.462], [10.471, 10.437, 13.274], [6.683, 7.696, 8.357], [2.331, 3.908, 16.06], [1.352, 8.035, 9.638], [7.928, 1.557, 15.55], [2.73, 5.643, 9.529], [7.82, 4.75, 7.515], [2.595, 2.684, 7.791], [5.491, 1.182, 6.628], [2.231, 9.735, 14.371], [1.52, 7.298, 13.791], [6.44, 2.231, 15.346], [5.934, 9.822, 10.737], [7.615, 5.301, 9.033], [2.109, 6.927, 8.771], [10.08, 1.79, 8.628], [6.48, 6.692, 10.807], [6.416, 6.373, 9.241], [4.412, 10.348, 8.59], [3.906, 3.559, 8.111], [4.159, 0.345, 7.054], [8.73, 2.076, 14.248], [5.775, 10.179, 13.967], [9.396, 4.462, 7.352], [5.413, 2.832, 12.796], [3.952, 8.088, 12.975], [6.806, 7.455, 6.745], [1.114, 6.364, 7.639], [6.284, 1.548, 9.125], [2.072, 2.208, 9.228], [2.573, 7.153, 5.61], [4.028, 4.717, 9.232], [5.128, 5.672, 8.579], [0.191, 3.34, 10.761], [10.234, 7.958, 9.803], [6.64, 1.864, 7.559], [7.368, 5.939, 6.49], [2.872, 2.499, 12.687], [0.63, 10.061, 14.782], [10.188, 6.066, 15.229], [0.416, 9.983, 11.744], [9.496, 8.738, 6.817], [3.752, 9.564, 6.162], [1.523, 3.654, 7.118], [2.472, 8.525, 13.24], [0.587, 2.102, 9.852], [4.321, 4.019, 10.682], [0.493, 5.216, 5.422], [7.264, 8.16, 14.296], [6.892, 3.44, 7.282], [9.348, 6.773, 13.062], [9.544, 8.254, 8.378], [1.056, 6.641, 6.047], [9.88, 6.519, 10.297], [9.842, 9.133, 10.9], [0.613, 0.917, 11.018], [3.296, 7.754, 8.026], [2.926, 1.389, 6.901], [8.011, 1.134, 7.162], [1.791, 9.172, 11.918], [4.16, 2.743, 11.694], [10.473, 7.84, 5.865], [5.292, 7.533, 6.129], [9.605, 1.288, 7.134], [10.063, 10.273, 6.752], [5.271, 0.468, 9.854], [0.107, 3.94, 6.414], [7.954, 8.522, 6.275], [10.096, 2.412, 6.025], [6.695, 9.46, 15.098], [5.586, 2.224, 20.942], [5.248, 9.418, 20.89], [1.479, 3.984, 22.712], [8.198, 0.482, 24.094], [8.127, 6.365, 14.82], [4.197, 7.488, 22.518], [2.952, 0.485, 24.103], [5.612, 2.234, 22.993], [0.704, 4.899, 13.01], [9.702, 0.479, 20.214], [9.15, 3.753, 20.384], [9.449, 3.987, 22.508], [7.997, 5.052, 19.412], [9.448, 0.486, 22.511], [4.248, 2.238, 24.47], [2.944, 8.424, 16.999], [4.197, 0.488, 22.516], [0.365, 5.735, 22.993], [0.319, 5.477, 20.839], [5.956, 8.938, 16.417], [10.283, 3.664, 18.715], [9.446, 7.486, 22.508], [1.478, 7.487, 22.713], [3.21, 0.374, 18.684], [9.496, 2.237, 24.468], [7.056, 9.236, 24.517], [7.055, 5.73, 24.522], [4.457, 9.44, 17.574], [5.612, 9.235, 22.995], [5.296, 3.608, 18.395], [7.014, 5.522, 13.304], [1.805, 2.235, 24.529], [4.378, 7.308, 20.366], [6.504, 0.522, 20.199], [1.42, 6.112, 18.629], [1.806, 9.235, 24.528], [8.069, 9.817, 19.864], [2.95, 7.485, 24.105], [6.727, 0.484, 22.702], [4.198, 3.992, 22.518], [1.477, 0.485, 22.715], [0.165, 0.811, 18.563], [0.365, 2.234, 22.997], [0.483, 9.442, 20.883], [7.162, 3.521, 13.657], [4.19, 0.59, 16.386], [9.497, 9.231, 24.468], [8.201, 7.481, 24.094], [4.728, 3.981, 20.324], [7.054, 2.232, 24.516], [4.03, 2.018, 17.784], [0.748, 7.39, 20.093], [0.364, 9.234, 22.996], [0.156, 2.167, 17.15], [6.728, 3.985, 22.703], [9.952, 7.816, 18.749], [3.102, 2.879, 19.879], [5.684, 0.768, 18.497], [6.724, 7.483, 22.71], [2.95, 3.984, 24.104], [9.496, 5.732, 24.465], [8.2, 3.982, 24.092], [8.178, 1.982, 20.181], [3.284, 5.479, 20.157], [4.247, 5.736, 24.48], [2.634, 8.264, 20.095], [1.804, 5.735, 24.524], [1.659, 4.32, 19.495], [2.074, 3.262, 17.644], [5.648, 5.773, 20.902], [4.249, 9.237, 24.474], [5.61, 5.732, 23.001], [7.693, 6.435, 16.878], [0.559, 0.87, 15.692], [7.734, 7.407, 18.759], [8.434, 5.487, 11.369], [2.754, 10.459, 20.658], [0.217, 2.268, 20.926], [7.884, 10.454, 15.634], [10.47, 8.818, 15.51], [5.943, 8.379, 12.297], [8.63, 2.24, 16.894], [4.341, 1.369, 10.851], [2.472, 5.477, 16.03], [7.888, 4.428, 15.337], [0.247, 2.791, 12.963], [0.954, 3.332, 15.416], [4.368, 1.379, 14.362], [7.298, 4.189, 17.405], [8.589, 3.531, 12.309], [3.694, 3.037, 15.84], [1.172, 7.244, 16.64], [5.388, 7.858, 18.791]]}, "run_times": ["melt and quench of 2 cells with the learned potential PET-MAD, 64 runs (165 atoms): 2,091 to 6,829 s each on 4 vCPUs (AMD EPYC, Intel Xeon).", "r²SCAN relaxation in VASP, 128 runs (165 atoms): 1,042 to 4,880 s each on 16 vCPUs (AMD EPYC, Intel Xeon).", "HSE06 single point in VASP, 4 runs (165 atoms): 1,781 to 2,546 s each on 16 vCPUs (AMD EPYC)."]}